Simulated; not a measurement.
{"formula": "C8H7N3O2", "space_group": "P-1", "property": "electric field gradients and quadrupole couplings", "method": {"name": "r²SCAN+rVV10", "program": "dft", "known_error": "In our tests on 74 crystals, 83 quadrupole couplings of various elements lay typically 10% from the measured ones, and within 25% four times in five, though small ones can be far off."}, "notes": ["The gradients are for atoms at rest. Vzz is the tensor's principal value of largest size. A coupling is the size of eQVzz/h, for the isotope's tabulated quadrupole moment Q (Stone, IAEA, INDC(NDS)-0833, 2021). A site's number counts its element's sites in the structure's order.", "Our tests had no ²H, and no ¹⁴N in a molecule. Where water or a CH₃, NH₃ or NH₄ group turns, a measured coupling is an average, and can be far smaller.", "The remaining notes are on the crystal's structure and ground state.", "In a crystal of molecules, the gap in r²SCAN+rVV10 was typically 35 to 45% narrower than by G₀W₀ in our tests."], "caution": "Some of these results are doubtful; see the notes after them.", "structure": {"cell": {"a": 5.412, "b": 7.554, "c": 9.686, "alpha": 73.81, "beta": 87.14, "gamma": 78}, "sites": [["C", "2i", 0.0182, 0.2787, 0.4625], ["C", "2i", 0.0188, 0.8423, 0.397], ["C", "2i", 0.0875, 0.4901, 0.7331], ["C", "2i", 0.0658, 0.0787, 0.1323], ["C", "2i", 0.1756, 0.0084, 0.6695], ["C", "2i", 0.2476, 0.8154, 0.3251], ["C", "2i", 0.2702, 0.9361, 0.1901], ["C", "2i", 0.3193, 0.4534, 0.1406], ["H", "2i", 0.0782, 0.1747, 0.0266], ["H", "2i", 0.2219, 0.4593, 0.043], ["H", "2i", 0.3547, 0.9816, 0.6154], ["H", "2i", 0.4038, 0.7029, 0.3735], ["H", "2i", 0.3776, 0.5864, 0.1291], ["H", "2i", 0.445, 0.919, 0.1315], ["H", "2i", 0.4846, 0.3388, 0.1594], ["O", "2i", 0.1764, 0.5787, 0.6005], ["O", "2i", 0.2099, 0.3565, 0.8196], ["N", "2i", 0.1534, 0.8925, 0.7986], ["N", "2i", 0.1527, 0.4157, 0.262], ["N", "2i", 0.2188, 0.2712, 0.384]], "relaxed_in": "r²SCAN+rVV10", "starting_structure": "a measured one from the Crystallography Open Database"}, "values": {"sites": {"C1": {"Vzz_1e21_V_per_m2": -2.93, "asymmetry": 0.85}, "C2": {"Vzz_1e21_V_per_m2": -1.95, "asymmetry": 0.94}, "C3": {"Vzz_1e21_V_per_m2": -2.3, "asymmetry": 0.14}, "C4": {"Vzz_1e21_V_per_m2": 3.37, "asymmetry": 0.64}, "C5": {"Vzz_1e21_V_per_m2": 3.11, "asymmetry": 0.53}, "C6": {"Vzz_1e21_V_per_m2": 3.58, "asymmetry": 0.17}, "C7": {"Vzz_1e21_V_per_m2": 3.22, "asymmetry": 0.07}, "C8": {"Vzz_1e21_V_per_m2": 4.14, "asymmetry": 0.15}, "H1": {"Vzz_1e21_V_per_m2": 2.68, "asymmetry": 0.07, "isotope": "2H", "quadrupole_coupling_size_MHz": 0.185, "highest_NQR_line_MHz": 0.142}, "H2": {"Vzz_1e21_V_per_m2": 2.72, "asymmetry": 0.1, "isotope": "2H", "quadrupole_coupling_size_MHz": 0.188, "highest_NQR_line_MHz": 0.145}, "H3": {"Vzz_1e21_V_per_m2": 2.72, "asymmetry": 0.06, "isotope": "2H", "quadrupole_coupling_size_MHz": 0.188, "highest_NQR_line_MHz": 0.144}, "H4": {"Vzz_1e21_V_per_m2": 2.82, "asymmetry": 0.04, "isotope": "2H", "quadrupole_coupling_size_MHz": 0.195, "highest_NQR_line_MHz": 0.148}, "H5": {"Vzz_1e21_V_per_m2": 2.71, "asymmetry": 0.1, "isotope": "2H", "quadrupole_coupling_size_MHz": 0.187, "highest_NQR_line_MHz": 0.145}, "H6": {"Vzz_1e21_V_per_m2": 2.86, "asymmetry": 0.05, "isotope": "2H", "quadrupole_coupling_size_MHz": 0.198, "highest_NQR_line_MHz": 0.151}, "H7": {"Vzz_1e21_V_per_m2": 2.53, "asymmetry": 0.09, "isotope": "2H", "quadrupole_coupling_size_MHz": 0.175, "highest_NQR_line_MHz": 0.135}, "O1": {"Vzz_1e21_V_per_m2": 13.4, "asymmetry": 0.35, "isotope": "17O", "quadrupole_coupling_size_MHz": 8.31, "highest_NQR_line_MHz": 2.44}, "O2": {"Vzz_1e21_V_per_m2": -11.6, "asymmetry": 0.71, "isotope": "17O", "quadrupole_coupling_size_MHz": 7.17, "highest_NQR_line_MHz": 1.99}, "N1": {"Vzz_1e21_V_per_m2": -9.9, "asymmetry": 0.34, "Vzz_axis": "at 59° to its shortest bond (to C)", "isotope": "14N", "quadrupole_coupling_size_MHz": 4.89, "highest_NQR_line_MHz": 4.09}, "N2": {"Vzz_1e21_V_per_m2": -9.13, "asymmetry": 0.48, "Vzz_axis": "at 89° to its shortest bond (to C)", "isotope": "14N", "quadrupole_coupling_size_MHz": 4.51, "highest_NQR_line_MHz": 3.93}, "N3": {"Vzz_1e21_V_per_m2": -8.72, "asymmetry": 0.83, "Vzz_axis": "at 35° to its shortest bond (to C)", "isotope": "14N", "quadrupole_coupling_size_MHz": 4.31, "highest_NQR_line_MHz": 4.13}}}, "ground_state": {"method": "r²SCAN+rVV10", "program": "dft", "energy_above_hull_meV_per_atom": 267, "magnetic_order": "none"}, "notes_on_the_results": {"notes": ["By Löwdin's projections, N1's p orbital along the axis of Vzz holds 1.62 electrons, and the two across it 1.14 each on average; N2's p orbital along the axis of Vzz holds 1.54 electrons, and the two across it 1.13 each on average; N3's p orbital along the axis of Vzz holds 1.54 electrons, and the two across it 1.11 each on average. These counts move charge from anions to cations, so they compare only between sites with like neighbours, and to about 0.03 electron. In our tests such counts followed large changes of a gradient, but not always those of about 10%.", "Where the asymmetry is near 1, Vzz's sign and axis say little.", "The remaining notes are on the crystal's structure and ground state.", "Its volume ends 8% smaller than in the measured structure from which it began. The calculation leaves out thermal and zero-point expansion."]}, "run_times": {"this_property": ["r²SCAN+rVV10 single point with electric field gradients (40 atoms, 120 k-points): 16 s on 16 vCPUs (AMD EPYC).", "r²SCAN+rVV10 single point (40 atoms, 120 k-points): 26 s on 16 vCPUs (AMD EPYC).", "Together these used 11 vCPU-minutes."]}}